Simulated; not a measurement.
{"formula": "TlGeVTe3", "space_group": "P2_1/m", "property": "orbital make-up of the electronic states", "method": {"name": "r²SCAN+rVV10, with Löwdin's projections of the states", "program": "our DFT code", "known_error": "In our tests on 61 crystals, our DFT code and VASP agreed within 0.05 eV on a centre and 1 point on a share nine times in ten, but another choice of orbitals often changes a share by 10 to 60% of itself, and typically moves a centre by 0.1 eV, or by 0.3 for an early metal's d and 0.7 for a metal's p."}, "notes": ["Our DFT code projects the states on free atoms' orbitals, made orthogonal by Löwdin's method, and our own script averages over energy, so counts and shares are approximate.", "A shell's centre is the mean energy of the middle 80% of its filled states, over all its element's atoms, and its marks are the means around their 10% and 90% points. Its count includes its share of the bonds, so a formally empty shell has one too.", "Energies are from the Fermi level, and states are counted down to −17 eV. A shell may have gaps between its marks, so its centre is a mean and needn't be a level. Weight in a distant band can pull a mark far out, and the centre too.", "Densities of states are of both spins, and are converged to about 5%, except beside narrow peaks and in dips. Those at the Fermi level are averaged over about 0.1 eV, so beside a steep edge they take in its tail.", "The rest of the states lies in shells that aren't named, such as most elements' outer s, or in no orbital, as between the atoms. Most metals' empty p shells aren't projected on, so their neighbours' counts and shares take in part of that weight.", "These states are calculated without spin–orbit coupling, which would split Te 5p and Tl 6p.", "The remaining notes are on the crystal's structure and ground state.", "r²SCAN+rVV10 can give a metal moments that are too large, or that the real one lacks, and can choose the wrong order."], "caution": "Some of these results are doubtful; see the notes after them.", "values": {"filled_shells": {"Tl 6s": {"electrons_per_atom": 1.9, "centre_eV": -5.66, "lower_mark_eV": -7.3, "upper_mark_eV": -2.3}, "Tl 6p": {"electrons_per_atom": 1.1, "centre_eV": null, "lower_mark_eV": null, "upper_mark_eV": -1.5}, "Ge 4s": {"electrons_per_atom": 1.6, "centre_eV": -8.21, "lower_mark_eV": -12.6, "upper_mark_eV": -2.2}, "Ge 4p": {"electrons_per_atom": 2.4, "centre_eV": null, "lower_mark_eV": null, "upper_mark_eV": -1.4}, "V 3d": {"electrons_per_atom": 3.8, "centre_eV": -1.8, "lower_mark_eV": -3.9, "upper_mark_eV": -0.8}, "Te 5s": {"electrons_per_atom": 1.8, "centre_eV": -11.45, "lower_mark_eV": -12.7, "upper_mark_eV": -7.9}, "Te 5p": {"electrons_per_atom": 4.3, "centre_eV": -2.95, "lower_mark_eV": -5.5, "upper_mark_eV": -1.2}}, "states_at_the_fermi_level_per_eV_per_atom": 0.11, "mean_states_per_eV_per_atom_in_ranges_from_the_fermi_level": {"−1.5 to 0 eV": 0.48, "−0.3 to 0 eV": 0.071, "0 to 0.3 eV": 0.39, "0 to 1.5 eV": 0.5}, "shares_at_the_fermi_level_percent": {"V 3d": 67, "Te 5p": 22, "Tl 6p": 6, "Ge 4p": 2, "Ge 4s": 1, "Te 5s": 1, "the rest": 1}, "states_at_the_fermi_level_per_eV_per_atom_of_its_element": {"Tl 6s": 0.003, "Tl 6p": 0.037, "Ge 4s": 0.008, "Ge 4p": 0.013, "V 3d": 0.45, "Te 5s": 0.002, "Te 5p": 0.049}}, "structure": {"cell": {"a": 8.649, "b": 4.021, "c": 10.842, "beta": 110.98}, "sites": [["Tl", "2e", 0.2077, 0.25, 0.287], ["Ge", "2e", 0.1209, 0.25, 0.5509], ["V", "2e", 0.6094, 0.25, 0.1313], ["Te", "2e", 0.1439, 0.25, 0.8016], ["Te", "2e", 0.6194, 0.25, 0.8899], ["Te", "2e", 0.6465, 0.25, 0.4092]], "relaxed_in": "r²SCAN+rVV10", "starting_structure": "a calculated one from the Open Quantum Materials Database"}, "ground_state": {"method": "r²SCAN+rVV10", "program": "our DFT code", "energy_above_hull_meV_per_atom": 59, "magnetic_order": "ferromagnetic", "kind_of_order_is_decided_in_this_method": false}, "notes_on_the_results": {"notes": ["Part of Tl 6p lies far down, among the s bands, which pull its lower mark down to −12.0 eV, and can pull its centre too, which comes out at −5.00 eV, so neither is given as a value.", "Part of Ge 4p lies far down, among the s bands, which pull its lower mark down to −11.0 eV, and can pull its centre too, which comes out at −4.38 eV, so neither is given as a value.", "Averaged over about 0.1 eV, the curve that gives the ranges' means has 0.205 at its own Fermi level, so the figures at the Fermi level depend much on how the states are smeared and sampled.", "Within 1.5 eV of the Fermi level the density of states, per eV and atom and averaged over about 0.1 eV, is highest (0.88) at the upper end of that range. Within 1.5 eV of the Fermi level it is lowest (0.075) at −0.10 eV.", "The remaining notes are on the crystal's structure and ground state.", "The magnetic order is undecided, since the lowest states are too close to rank with confidence.", "The ground state's bands, in r²SCAN+rVV10, touch or overlap only slightly, and that functional can close a real gap.", "Spin–orbit coupling takes the ground state's density of states at the Fermi level from 0.11 to 0.16 per eV per atom."]}, "run_times": {"this_property": ["Our DFT code, r²SCAN+rVV10 single point with density of states (12 atoms, 180 k-points, 896-point k-mesh for the density of states, spin-polarised): 2.8 min on 16 vCPUs (Intel Xeon)."]}}